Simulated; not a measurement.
{"formula": "CaMg2AsN", "space_group": "P4/mmm", "property": "effective masses", "method": {"name": "r²SCAN without spin–orbit coupling or phonons, as the bare bands' conductivity masses, averaged over each edge's carriers at 300 K", "program": "The DFT code and BoltzTraP2 26.3.1", "known_error": "In our tests against HSE06 with spin–orbit coupling, r²SCAN's mean masses were 8% off for the electrons of 12 semiconductors and 13% off for the holes of nine, which were mostly too light."}, "notes": ["A carrier's mass is the harmonic mean over directions.", "The distance to the next band is the least at one k-point, among the states within 0.1 eV of the edge.", "Spin–orbit coupling splits a degenerate valence top, and can make the holes' density-of-states mass lighter."], "caution": "The crystal's structure or ground state is in some doubt; see the notes after the results.", "structure": {"cell": {"a": 4.237, "c": 4.75}, "sites": [["Ca", "1a", 0, 0, 0], ["Mg", "2e", 0, 0.5, 0.5], ["As", "1c", 0.5, 0.5, 0], ["N", "1b", 0, 0, 0.5]], "relaxed_in": "r²SCAN", "starting_structure": "a calculated one from the Alexandria database"}, "values": {"electron_mass_mₑ": 0.092, "electron_masses_by_direction_mₑ": {"in the ab plane": 0.17, "along c": 0.047}, "electron_density_of_states_mass_mₑ": 0.098, "effective_density_of_conduction_states_at_300_K_per_cm3": 7.7e+17, "conduction_bottom_at": "Γ", "distance_to_the_next_conduction_band_eV": 0.58, "hole_mass_mₑ": 0.35, "hole_masses_by_direction_mₑ": {"in the ab plane": 0.26, "along c": 1.1}, "hole_density_of_states_mass_mₑ": 0.78, "effective_density_of_valence_states_at_300_K_per_cm3": 1.7e+19, "valence_top_at": "Γ", "distance_to_the_next_valence_band_eV": 0.0}, "ground_state": {"method": "r²SCAN", "program": "dft", "energy_above_hull_meV_per_atom": 92, "magnetic_order": "none"}, "notes_on_the_results": {"notes": ["Two bands meet at the valence top, to within 5 meV.", "The remaining notes are on the crystal's structure and ground state.", "In r²SCAN, a gap as narrow as this crystal's is often half the real one, or less."]}, "run_times": {"this_property": ["r²SCAN single point with band energies, 7 runs (5 atoms, 256 k-points): from 7 s (bands at 1 k-point) to 13 s (bands at 320 k-points) on 4 vCPUs (AMD EPYC), summing to 67 s.", "BoltzTraP2, band interpolation and Boltzmann transport (5 atoms, 4 bands, 589 irreducible k-points): 28 s on 4 vCPUs (AMD EPYC).", "Together these used 6.3 vCPU-minutes."]}}